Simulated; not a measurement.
{"formula": "Ta6Mo2Os", "space_group": "C2/m", "property": "optical response and colour of a metal", "method": {"name": "r²SCAN", "program": "dft", "known_error": "In our tests on 21 metals, its reflectance near 633 nm missed the measured one by 4 percentage points in the median, but by 19 to 28 in copper, TiN and AuAl₂, and in an earlier test by 38 in VN."}, "notes": ["The spectrum is that of independent particles, without local fields or spin–orbit coupling. The free electrons' damping isn't calculated, but taken as 0.1 eV. The transitions between bands are smeared by 0.1 eV, and their lifetimes, which would smooth peaks and dips, are left out.", "A reflectance is a flat surface's at normal incidence, and the colour is that of its mirror reflection in daylight. They and ε are means over polarisations. The film is free-standing and has that mean ε, and the sunlight is AM1.5G. The sphere is far smaller than the wavelength, and a value for a range is a mean over photon energy.", "The lowest plasmon is taken as the first energy at which ε₁ rises through zero with an ε₂ under 2, or under 5 if that zero is sharp. The strongest peak of energy loss can lie far higher. Over 8 eV ε₁ often grazes zero, so the plasmon can be many eV wide, and another zero could have counted. Its energy hasn't been tested against measurement."], "structure": {"cell": {"a": 13.381, "b": 4.538, "c": 5.416, "beta": 112.52}, "sites": [["Ta", "4i", 0.1135, 0, 0.5467], ["Ta", "4i", 0.2202, 0, 0.1215], ["Ta", "4i", 0.447, 0, 0.2135], ["Mo", "4i", 0.3349, 0, 0.6689], ["Os", "2a", 0, 0, 0]], "relaxed_in": "r²SCAN", "starting_structure": "a guess, made by putting other elements into another crystal's structure, and relaxing or resizing it with learned potentials"}, "values": {"unscreened_plasma_energy_of_free_electrons_eV": 5.49, "least_unscreened_plasma_energy_over_polarisations_eV": 4.57, "polarisation_of_plasmon_and_onset": "in the direction in which the crystal conducts best", "lowest_plasmon_eV": 23.64, "interband_onset_eV": null, "reflectance_percent": {"450 nm": 56, "550 nm": 55, "633 nm": 57, "650 nm": 57}, "permittivity_at_633_nm": {"ε1": 4.0, "ε2": 27}, "interband_ε2": {"0.5 eV": 62, "0.75 eV": 32, "1 eV": 23, "1.25 eV": 24, "1.5 eV": 33, "2 eV": 27, "3 eV": 24, "5 eV": 14}, "colour_CIELAB": {"L*": 79, "a*": 1, "b*": 0, "C*": 1}, "sunlight_absorbed_by_an_opaque_piece_percent": 40, "daylight_through_a_10_nm_film_percent": 17, "width_of_hyperbolic_range_eV": 0.0, "absorption_of_a_small_sphere_in_water_um2_per_um3": {"400 to 700 nm": 9.6, "700 to 1350 nm": 4.5}, "mean_interband_ε2_from_800_to_2500_nm": 31}, "ground_state": {"method": "r²SCAN", "program": "dft", "energy_above_hull_meV_per_atom": 0, "magnetic_order": "none"}, "notes_on_the_results": {"notes": ["The free electrons' plasma energy is 5.49 eV (5.9 at 44° from a, 5.9 along b and 4.6 at 22° from c). The plasmon is given for light polarised in the direction in which the crystal conducts best. That polarisation's ε₁ first rises through zero at 1.18 eV, but with an ε₂ of 22 that is too damped to count as a plasmon. The lowest zero that is sharp, or has little loss, is the plasmon at 23.64 eV.", "Up to 8 eV, the mean ε₂ of the transitions between bands has a local peak of 33 at 1.6 eV. For light polarised in the direction in which the crystal conducts best, the ε₂ of the transitions between bands is already over 1 at 0.3 eV, the lowest energy that is looked at, so no onset is given. A clear window, in which it stays under 1 just above the plasmon, is looked for only where the plasmon lies under 5 eV.", "At 633 nm, depending on the polarisation, the reflectance runs from 55 to 58%, a contrast of 3 points.", "Between 0.5 and 5 eV, a small sphere of it in water absorbs with its most prominent peak at 1.15 eV, where its cross-section for each volume is 5.1 μm² per μm³ and ε is −1.9 + 22i for the polarisation that absorbs most. By 5 eV that cross-section has risen further, to 37. The sphere's plasmon needs ε₁ near −3.5 and a small ε₂.", "From 2.99 eV to 3.47 eV, ε₁ is negative for one polarisation and positive for another, and that is the widest of several such stretches. But to count as hyperbolic it has to be larger in size than ε₂ in both, and no such range is 0.05 eV wide. Within that stretch it comes nearest at 3.36 eV, where ε is −0.54 + 21i at 30° from a and 0.46 + 21i along b."]}, "run_times": {"this_property": ["r²SCAN single point with independent-particle optics (9 atoms, 384 k-points, 153 bands, k·p interpolation between the k-points): 98 s on 4 vCPUs (AMD EPYC)."]}}